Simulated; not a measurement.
{"formula": "Mg2MnTeO6", "space_group": "R3", "property": "magnetic ground state among collinear orders", "method": {"name": "r²SCAN+U (U = 1.7 eV on Mn)", "program": "dft", "known_error": "On oxides and halides with a U in our tests, it told rightly whether a magnet has a net moment or is an antiferromagnet in 158 of 184, missed measured ordered moments by 0.3 μB on average, and gave an order to 10 of 11 that really have none. Its competing phases and elements may have used one too. Put on one zero, their energies agreed within 0.13 meV per atom in nine of ten, but about one magnetic run in fifty ended in another state."}, "notes": ["The moments are spins alone, and a site's is that within a sphere whose radius is about 0.4 of its atom's shortest bond.", "The values with spin–orbit coupling rest on a further run, with no atom moved and the spins started along c. All the others leave it out.", "In our tests on oxides of divalent Mn or Ni, the gap in r²SCAN with a U was mostly too narrow, by up to 1.8 eV."], "caution": "Some of these results are doubtful; see the notes after them.", "structure": {"cell": {"a": 5.207, "c": 14.076}, "sites": [["Mg", "3a", 0, 0, 0], ["Mg", "3a", 0, 0, 0.4908], ["Mn", "3a", 0, 0, 0.212], ["Te", "3a", 0, 0, 0.6951], ["O", "9b", 0.0017, 0.3606, 0.4303], ["O", "9b", 0.01, 0.7178, 0.6059]], "relaxed_in": "r²SCAN+U (U = 1.7 eV on Mn)", "starting_structure": "a calculated one from the Alexandria database"}, "values": {"magnetic_order": "antiferromagnetic", "kind_of_order_is_decided_in_this_method": true, "net_moment_μB_per_formula_unit": 0.0, "site_moments_μB": {"Mn": [4.16, -4.16]}, "with_spin_orbit": {"sizes_of_spin_moments_μB": {"Mn": 4.16}}, "without_it_on_the_same_k_points": {"sizes_of_spin_moments_μB": {"Mn": 4.16}}, "list_of_orders": [{"order": "the ground state's order (spins opposed in 2/3 of the Mn–Mn pairs at 5.21 Å and 2/3 at 5.57 Å)", "energy_meV_per_magnetic_atom": -4.2}, {"order": "spins opposed in none of the Mn–Mn pairs at 5.21 Å and all at 5.57 Å", "energy_meV_per_magnetic_atom": -3.1}, {"order": "spins opposed in 2/3 of the Mn–Mn pairs at 5.21 Å and 1/3 at 5.57 Å", "energy_meV_per_magnetic_atom": -2.5}, {"order": "parallel spins", "energy_meV_per_magnetic_atom": 0}]}, "ground_state": {"method": "r²SCAN+U", "program": "dft", "energy_above_hull_meV_per_atom": 20}, "notes_on_the_results": {"notes": ["By their coarse meshes of k-points, the list's energies can be several meV off.", "Spins are opposed in 2/3 of the Mn–Mn pairs at 5.21 Å and in 2/3 at 5.57 Å. The spins form alternating (012) layers, 3.8 Å apart.", "This is the lowest state found from four collinear starts. The list's distances and energies, per Mn, are from rougher runs with fewer k-points, on the structure relaxed from parallel spins. With the full k-points, and relaxed only where that promised a gain, this state lies 4.1 meV per Mn below parallel spins. Relaxing this order promised next to no gain, so its structure is the one to which the parallel start relaxed."]}}